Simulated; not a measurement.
{"material": "amorphous C₆₀H₂₆N₇Si₇ at 2.591 g/cm³", "family": "covalent amorphous films", "design": {"base": "C", "second": "H", "second_percent": 26, "third": "Si", "third_percent": 7, "fourth": "N", "fourth_percent": 7, "packing": 92}, "nominal_atomic_percent": {"C": 60.0, "H": 26.0, "N": 7.0, "Si": 7.0}, "method": "One cell of this glass, which learned potentials quenched from the melt and DFT then relaxed. One cell's values scatter about the glass's. Springs hindered gas molecules from forming while it was hot, and where there is Si they also hinder any O from bonding to C or H. The density is an input. So fast a quench leaves far more dangling bonds than a real film has, and the composition may really crystallise or unmix. VASP then calculated the cells in r²SCAN+rVV10 at one k-point, without spin. A cell counts as relaxed if no force is over 0.15 eV/Å. A learned potential proposes how the ions follow a strain or a field, and directions in which it slides are pinned. That can leave one cell's modulus a fifth too high. The moduli are Voigt's averages, an upper bound. Neighbours are counted within 0.4 Å of the sum of their covalent radii but not across four-membered rings, and their means are over the atoms other than hydrogen. The mean bond length averages each kind of bond's median, and leaves out bonds to hydrogen. The formation energy is from the elements' crystals and molecules, whose runs had their own cutoff and k-meshes, with no correction. The electrons' responses are plain r²SCAN's. The spectrum is of independent electrons on a finer mesh, with the empty bands raised by HSE06's shift. The index is at 633 nm, from ε∞ in a finite field, with that spectrum's dispersion. A defect's absorption can pull a cell's index below √ε∞.", "check_against_measurements": {"summary": "Against measurements on deposited films, at their measured densities, this method's mean error, and its root-mean-square error in a change, were: Young's modulus 15% high and 31% (9 cases, and 4 with no value); index 31% high and 76% (10 cases, and 7 with no value); dielectric constant κ 4% low and 23% (13 cases, and 1 with no value). Over amorphous materials of all sorts, they were 1% high and 2% for 50 bond lengths, and 1% high and 13% for 53 coordination numbers. The index did no better than predicting no change. No formation energy or thermal conductivity was compared.", "properties": {"Young's modulus": {"bar": "missed, with an error in a change of 31%, against a bar of 22% and 143% for predicting no change", "least_change_taken_as_resolved": "37%"}, "dielectric constant κ": {"bar": "missed, with an error in a change of 23%, against a bar of 15% and 40% for predicting no change", "least_change_taken_as_resolved": "27%"}, "mean bond length": {"bar": "missed, with an error in a change of 2.7% among films, against a bar of 2% and 22% for predicting no change", "least_change_taken_as_resolved": "4%"}, "mean coordination number": {"bar": "missed, with an error in a change of 13% (15% among films), against a bar of 10% and 69% for predicting no change", "least_change_taken_as_resolved": "17%"}}, "failed": {"refractive index": "an error in a change of 76%, against a bar of 3.5% and 18% for predicting no change"}}, "atoms_in_the_cell": {"C": 72, "H": 31, "N": 9, "Si": 8}, "density_g_per_cm3": 2.591, "youngs_modulus_gpa": 304.69, "mean_coordination": 3.494, "mean_bond_length_angstrom": 1.542, "formation_energy_ev_per_atom": 0.165, "pressure_gpa": 18.238, "bulk_modulus_gpa": 221.151, "shear_modulus_gpa": 119.921, "hse06_gap_between_levels_at_gamma_ev": 0.69, "failures": ["It gave no response to a field. Its ε∞ was very uneven or far too large, as a level in the gap can make it, and is left out."], "structure_from_the_learned_potential": {"cubic_cell_side_angstrom": 9.279, "positions_angstrom": {"C": [[6.218, 2.239, 8.544], [6.528, 3.347, 3.247], [2.504, 2.954, 7.643], [8.823, 8.279, 9.006], [0.537, 1.062, 3.344], [9.232, 9.25, 7.97], [6.446, 5.068, 5.493], [0.724, 6.764, 4.344], [7.22, 1.261, 8.76], [7.682, 8.423, 0.553], [0.3, 7.153, 9.135], [7.386, 7.464, 1.552], [2.131, 1.898, 4.915], [6.016, 6.758, 3.598], [5.308, 4.082, 5.414], [1.5, 6.811, 8.416], [8.912, 6.274, 5.245], [7.337, 2.122, 3.699], [5.655, 8.811, 2.39], [1.426, 2.037, 3.67], [4.341, 1.911, 6.387], [3.597, 2.206, 5.056], [1.867, 3.277, 2.97], [7.879, 5.016, 2.062], [2.397, 3.792, 6.579], [2.435, 0.722, 6.987], [2.129, 5.151, 6.806], [8.688, 7.235, 6.444], [2.677, 8.789, 7.509], [8.309, 1.147, 7.839], [8.82, 0.987, 2.242], [9.062, 6.118, 0.592], [1.656, 0.954, 5.868], [4.015, 2.024, 2.477], [0.765, 9.244, 5.522], [4.942, 2.185, 0.066], [5.262, 1.988, 1.552], [0.162, 4.814, 0.529], [2.647, 3.366, 5.251], [8.04, 6.247, 1.503], [2.063, 2.285, 0.776], [5.167, 0.564, 6.55], [0.437, 9.182, 4.181], [4.407, 2.437, 3.867], [6.319, 2.987, 7.411], [6.996, 8.809, 5.351], [7.276, 7.807, 6.433], [6.95, 0.324, 0.474], [7.686, 4.349, 5.977], [3.313, 1.773, 7.492], [7.358, 4.618, 3.329], [6.388, 7.643, 2.479], [0.153, 7.899, 3.516], [6.016, 3.249, 1.843], [2.349, 9.204, 1.053], [6.247, 0.768, 1.74], [5.099, 3.282, 6.683], [8.549, 2.213, 6.993], [7.533, 1.224, 2.555], [1.281, 4.468, 9.033], [1.66, 3.07, 8.825], [2.519, 4.209, 3.989], [5.388, 3.291, 4.16], [2.751, 1.034, 0.43], [5.513, 9.148, 5.262], [7.562, 3.192, 6.767], [2.886, 2.939, 1.895], [1.489, 5.426, 7.956], [3.914, 1.213, 8.805], [0.443, 8.326, 6.683], [6.597, 5.631, 4.067], [1.787, 7.729, 7.242]], "H": [[8.73, 6.585, 7.314], [6.822, 1.66, 4.524], [8.707, 3.13, 1.569], [4.425, 4.71, 5.293], [0.726, 2.568, 8.524], [1.482, 0.025, 1.673], [0.57, 7.913, 2.512], [1.032, 3.77, 2.502], [5.415, 0.638, 4.494], [8.014, 6.385, 4.639], [4.516, 3.185, 9.273], [7.146, 8.321, 7.392], [1.115, 2.013, 1.229], [6.802, 3.311, 1.108], [0.899, 0.389, 8.313], [8.381, 7.734, 3.346], [8.255, 4.359, 3.887], [6.135, 0.894, 6.888], [4.44, 3.855, 7.335], [0.427, 4.506, 6.094], [5.368, 4.107, 1.655], [7.168, 5.238, 8.717], [9.099, 0.468, 1.346], [3.573, 1.058, 2.6], [7.365, 8.487, 4.397], [3.555, 4.315, 3.622], [0.175, 2.246, 6.41], [8.304, 2.427, 4.086], [7.544, 0.435, 5.594], [3.362, 3.849, 1.562], [1.338, 7.318, 5.044]], "N": [[4.343, 8.638, 2.862], [6.488, 5.856, 8.321], [8.709, 4.135, 1.418], [8.874, 4.889, 5.669], [3.985, 5.054, 0.072], [4.598, 7.774, 0.225], [3.362, 6.843, 4.715], [2.633, 6.475, 2.052], [4.572, 6.864, 7.122]], "Si": [[6.197, 6.393, 6.743], [2.245, 6.004, 3.686], [2.555, 5.706, 0.51], [4.385, 8.837, 8.082], [3.04, 6.633, 6.347], [4.684, 7.793, 4.312], [3.492, 7.928, 1.529], [4.925, 6.25, 8.819]]}}, "structure_relaxed_by_dft": {"cubic_cell_side_angstrom": 9.279, "positions_angstrom": {"C": [[6.228, 2.253, 8.555], [6.521, 3.341, 3.25], [2.51, 2.953, 7.651], [8.828, 8.286, 9.013], [0.54, 1.085, 3.335], [9.236, 9.26, 7.975], [6.433, 5.056, 5.466], [0.696, 6.773, 4.324], [7.221, 1.273, 8.782], [7.683, 8.421, 0.567], [0.301, 7.162, 9.14], [7.392, 7.472, 1.557], [2.131, 1.893, 4.909], [5.965, 6.724, 3.559], [5.302, 4.069, 5.418], [1.509, 6.817, 8.427], [8.892, 6.287, 5.231], [7.323, 2.121, 3.753], [5.645, 8.811, 2.406], [1.444, 2.043, 3.658], [4.353, 1.906, 6.39], [3.605, 2.212, 5.061], [1.882, 3.297, 2.969], [7.86, 5.008, 2.051], [2.375, 3.778, 6.593], [2.416, 0.736, 7.008], [2.082, 5.145, 6.803], [8.68, 7.238, 6.447], [2.666, 8.777, 7.5], [8.318, 1.16, 7.85], [8.791, 1.011, 2.266], [9.038, 6.107, 0.567], [1.664, 0.934, 5.863], [4.015, 2.009, 2.477], [0.752, 9.237, 5.518], [4.941, 2.178, 0.069], [5.261, 1.98, 1.555], [0.137, 4.807, 0.5], [2.646, 3.357, 5.257], [8.027, 6.238, 1.497], [2.07, 2.275, 0.785], [5.175, 0.567, 6.537], [0.442, 9.191, 4.168], [4.406, 2.422, 3.866], [6.324, 2.991, 7.412], [7.007, 8.799, 5.338], [7.281, 7.823, 6.433], [6.944, 0.333, 0.486], [7.677, 4.348, 5.961], [3.315, 1.761, 7.486], [7.347, 4.607, 3.32], [6.356, 7.636, 2.469], [0.189, 7.916, 3.476], [6.013, 3.242, 1.848], [2.325, 9.183, 1.019], [6.25, 0.769, 1.761], [5.1, 3.276, 6.69], [8.56, 2.228, 7.012], [7.5, 1.213, 2.611], [1.334, 4.483, 9.087], [1.668, 3.073, 8.842], [2.525, 4.207, 4.008], [5.374, 3.293, 4.154], [2.748, 1.025, 0.424], [5.528, 9.146, 5.259], [7.567, 3.207, 6.768], [2.903, 2.935, 1.9], [1.499, 5.441, 7.972], [3.923, 1.208, 8.802], [0.434, 8.329, 6.689], [6.563, 5.606, 4.043], [1.773, 7.73, 7.244]], "H": [[8.725, 6.58, 7.311], [6.802, 1.69, 4.593], [8.699, 3.12, 1.556], [4.401, 4.683, 5.296], [0.723, 2.592, 8.541], [1.469, 0.031, 1.656], [0.676, 7.939, 2.499], [1.038, 3.791, 2.5], [5.411, 0.618, 4.468], [7.998, 6.408, 4.633], [4.513, 3.184, 0.006], [7.136, 8.331, 7.395], [1.127, 1.997, 1.248], [6.801, 3.305, 1.111], [0.894, 0.416, 8.322], [8.424, 7.785, 3.215], [8.239, 4.366, 3.885], [6.133, 0.882, 6.922], [4.454, 3.857, 7.35], [0.406, 4.553, 6.126], [5.379, 4.112, 1.656], [7.271, 5.348, 8.711], [9.064, 0.525, 1.344], [3.568, 1.038, 2.581], [7.359, 8.429, 4.389], [3.571, 4.301, 3.66], [0.184, 2.281, 6.423], [8.291, 2.442, 4.133], [7.569, 0.43, 5.548], [3.397, 3.839, 1.55], [1.327, 7.317, 5.014]], "N": [[4.302, 8.621, 2.857], [6.519, 5.862, 8.289], [8.701, 4.127, 1.41], [8.872, 4.887, 5.629], [4.059, 5.027, 0.076], [4.592, 7.772, 0.211], [3.336, 6.857, 4.724], [2.65, 6.447, 2.058], [4.571, 6.825, 7.123]], "Si": [[6.207, 6.389, 6.713], [2.231, 6.003, 3.688], [2.621, 5.638, 0.54], [4.4, 8.84, 8.09], [3.041, 6.609, 6.356], [4.674, 7.789, 4.314], [3.477, 7.917, 1.519], [4.971, 6.246, 8.816]]}}, "run_times": ["melt and quenches on learned NEPs in LAMMPS, and an anneal on PET-MAD-S 1.6, 6 runs (120 to 123 atoms): 4,158 to 10,846 s each on 4 vCPUs (AMD EPYC, Intel Xeon).", "r²SCAN+rVV10 relaxation in VASP, 5 runs (120 to 123 atoms): 336 to 578 s each on 16 vCPUs (AMD EPYC, Intel Xeon).", "r²SCAN response to a field in VASP (120 atoms): 1,168 s on 16 vCPUs (AMD EPYC).", "r²SCAN+rVV10 force constants in VASP (120 atoms): 591 s on 16 vCPUs (AMD EPYC).", "r²SCAN+rVV10 elastic constants in VASP, 5 runs (120 to 123 atoms): 512 to 1,004 s each on 16 vCPUs (AMD EPYC, Intel Xeon).", "HSE06 levels in VASP, 3 runs (120 to 122 atoms): 72 to 552 s each on 16 vCPUs (AMD EPYC, Intel Xeon).", "r²SCAN optical spectrum in VASP, 3 runs (120 to 122 atoms): 423 to 512 s each on 16 vCPUs (AMD EPYC, Intel Xeon).", "r²SCAN response to a field in VASP, with no result, 2 runs: 38 to 60 s each on 16 vCPUs (AMD EPYC, Intel Xeon)."]}